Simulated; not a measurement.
{"formula": "BaMgAs2", "space_group": "Fmm2", "property": "phonon spectrum", "method": {"name": "harmonic phonons by finite displacements in r²SCAN+rVV10", "program": "Our DFT code for the forces and phonopy 4.13 for the interpolation, with our own scripts for the force constants and sums", "known_error": "In our tests of r²SCAN, 11 of 136 crystals with a measured structure had an imaginary mode, and in 7 crystals whose lowest mode was at 20i to 73i cm⁻¹, VASP's lay within 9 cm⁻¹ of it."}, "notes": ["The force constants are from frozen waves at 5 distinct wavevectors, on a superlattice that is at least 8 Å across.", "The electrons are smeared by 0.15 eV, which weakens any anomaly that comes from the Fermi surface.", "The zone's boundary is listed only where a wave doubles the cell.", "In a metal an imaginary mode can depend on the functional: in our test on a compound without moments, one of about 70i cm⁻¹ in r²SCAN was a real 75 in PBEsol.", "The k-points can move a metal's low modes far: in our tests a denser mesh raised one by half in one metal, and made a large imaginary one real in another.", "The dispersion's lines are in the reciprocal axes of the conventional cell, and run from Γ up to the wave that doubles the primitive cell. A point with * is interpolated, which is least sure for the lowest branches, and can make a real mode imaginary. On a superlattice under 10 Å across, a low mode with * can be off by half or more, as one was in our test of HfVGe.", "A negative frequency is an imaginary one.", "Wavevectors q are in the reciprocal axes of the conventional cell."], "caution": "Some of these results are doubtful; see the notes after them.", "structure": {"cell": {"a": 6.14, "b": 23.545, "c": 5.978}, "sites": [["Ba", "8c", 0, 0.1093, 0], ["Mg", "8b", 0.25, 0.25, 0.2486], ["As", "8c", 0, 0.1831, 0.4985], ["As", "8d", 0.2015, 0, 0.2871]], "relaxed_in": "r²SCAN+rVV10", "starting_structure": "a calculated one from the Alexandria database"}, "values": {"has_imaginary_modes": true, "most_imaginary_frequency_cm-1": -118, "most_imaginary_at": "q = (1, 0, 0)", "highest_frequency_cm-1": 372, "optical_frequencies_at_gamma_cm-1": [-55, 63, 64, 64, 66, 86, 91, 92, 100, 120, 139, 142, 145, 171, 219, 220, 240, 242, 310, 322, 333], "frequencies_at_zone_boundary_cm-1": {"q = (1, 0, 0)": [-118, 72, 79, 79, 89, 89, 96, 101, 116, 118, 123, 126, 131, 141, 141, 172, 174, 195, 197, 227, 243, 246, 356, 372], "q = (0, 0, 1)": [-118, 72, 79, 79, 88, 90, 96, 101, 116, 118, 123, 127, 131, 141, 141, 172, 174, 195, 197, 227, 243, 246, 356, 372], "q = (0, 1, 0)": [-54, 33, 34, 35, 37, 52, 61, 79, 82, 87, 88, 98, 113, 139, 142, 160, 176, 219, 220, 240, 242, 310, 325, 333], "q = (1/2, 1/2, 1/2)": [51, 63, 64, 67, 78, 83, 89, 104, 106, 113, 116, 116, 131, 133, 136, 171, 171, 225, 249, 249, 282, 282, 307, 307]}, "dispersion_cm-1": {"(ζ, 0, 0)": {"ζ = 0": [-55, 0, 0, 0, 63, 64, 64, 66, 86, 91, 92, 100, 120, 139, 142, 145, 171, 219, 220, 240, 242, 310, 322, 333], "ζ = 1/4*": [-74, 23, 41, 46, 63, 65, 66, 85, 92, 94, 96, 105, 122, 142, 144, 146, 169, 209, 221, 246, 259, 296, 310, 341], "ζ = 1/2*": [-97, 50, 64, 66, 70, 71, 80, 97, 99, 106, 111, 119, 131, 137, 151, 155, 165, 197, 222, 249, 261, 285, 300, 355], "ζ = 3/4*": [-113, 70, 71, 76, 83, 85, 92, 100, 102, 115, 122, 123, 132, 140, 151, 166, 168, 195, 219, 225, 247, 258, 340, 367], "ζ = 1": [-118, 72, 79, 79, 89, 89, 96, 101, 116, 118, 123, 126, 131, 141, 141, 172, 174, 195, 197, 227, 243, 246, 356, 372]}, "(0, ζ, 0)": {"ζ = 0": [-55, 0, 0, 0, 63, 64, 64, 66, 86, 91, 92, 100, 120, 139, 142, 145, 171, 219, 220, 240, 242, 310, 322, 333], "ζ = 1/4*": [-55, 9, 9, 15, 58, 58, 70, 70, 86, 88, 92, 100, 117, 139, 142, 149, 171, 219, 220, 240, 242, 310, 322, 333], "ζ = 1/2*": [-55, 17, 18, 29, 50, 51, 73, 75, 83, 86, 91, 99, 114, 139, 142, 155, 173, 219, 220, 240, 242, 310, 323, 333], "ζ = 3/4*": [-55, 26, 26, 42, 43, 43, 69, 78, 81, 87, 90, 98, 113, 139, 142, 159, 175, 219, 220, 240, 242, 310, 324, 333], "ζ = 1": [-54, 33, 34, 35, 37, 52, 61, 79, 82, 87, 88, 98, 113, 139, 142, 160, 176, 219, 220, 240, 242, 310, 325, 333]}, "(0, 0, ζ)": {"ζ = 0": [-55, 0, 0, 0, 63, 64, 64, 66, 86, 91, 92, 100, 120, 139, 142, 145, 171, 219, 220, 240, 242, 310, 322, 333], "ζ = 1/4*": [24, 30, 55, 57, 59, 68, 73, 81, 98, 99, 99, 110, 120, 142, 145, 150, 166, 210, 222, 251, 263, 304, 318, 322], "ζ = 1/2*": [58, 61, 63, 69, 74, 84, 86, 91, 103, 108, 118, 127, 134, 139, 154, 158, 163, 201, 225, 258, 277, 278, 313, 337], "ζ = 3/4*": [-79, 70, 77, 78, 88, 88, 95, 102, 106, 110, 128, 130, 131, 137, 147, 167, 171, 196, 225, 226, 252, 253, 350, 356], "ζ = 1": [-118, 72, 79, 79, 89, 89, 96, 101, 116, 118, 123, 126, 131, 141, 141, 172, 174, 195, 197, 227, 243, 246, 356, 372]}}, "density_of_states": {"bin_width_cm-1": 20, "percent_of_modes": [0, 1, 5, 13, 13, 11, 11, 6, 7, 1, 3, 6, 5, 4, 3, 3, 3, 2, 1], "percent_imaginary": 2.6}, "mean_frequency_cm-1": null, "zero_point_energy_meV_per_atom": null, "vibrational_entropy_J_per_K_mol_atoms": null, "isochoric_heat_capacity_J_per_K_mol_atoms": null}, "ground_state": {"method": "r²SCAN+rVV10", "program": "our DFT code", "energy_above_hull_meV_per_atom": 43, "magnetic_order": "none"}, "notes_on_the_results": {"notes": ["The imaginary modes weren't calculated again with more k-points, although too few can make one where the bands are steep.", "There are imaginary modes at 4 of the 5 wavevectors that were calculated. The lowest calculated mode is 118i cm⁻¹ at the zone-boundary point q = (1, 0, 0). It has 97% of its kinetic energy on As, and moves the atoms mostly along c. As moves furthest. So the crystal, as calculated, would distort at 0 K, unless zero-point motion prevents it. Heat can make such a structure stable, which harmonic phonons can't show.", "The sums over the modes don't count as values, since they need every mode to be real. With every imaginary mode, which is 2.6% of all, taken as a real one of the same size, the sums over the zone give a mean frequency of 152 cm⁻¹, a zero-point energy of 28.2 meV per atom, and at 298 K an entropy of 37.5 and a heat capacity of 23.6 J/(K·mol of atoms). The lowest gap in the spectrum runs from 176 to 195 cm⁻¹.", "It's calculated as a metal, without LO–TO splitting, so if the real crystal has a gap, the top of each band of modes may be too low.", "The remaining notes are on the crystal's structure and ground state.", "The ground state's bands, in r²SCAN+rVV10, touch or overlap only slightly, and that functional can close a real gap."]}, "run_times": {"this_property": ["Our DFT code, r²SCAN+rVV10 single point, 63 runs: from 14 s (8 atoms, 512 k-points) to 76 s (16 atoms, 256 k-points) on 16 vCPUs (AMD EPYC), summing to 45 min.", "phonopy, phonon spectrum and thermal properties from given force constants (8 atoms): 1 s on 4 vCPUs (AMD EPYC).", "phonopy, phonon density of states from given force constants (8 atoms): 1 s on 4 vCPUs (AMD EPYC).", "phonopy, phonon dispersion from given force constants (8 atoms): 1 s on 4 vCPUs (AMD EPYC).", "Together these used 12 vCPU-hours."]}}